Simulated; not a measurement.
{"formula": "LaTbNBr3", "space_group": "C2/m", "property": "band gap", "method": {"name": "HSE06, without phonons or spin–orbit coupling", "program": "our DFT code", "known_error": "In our tests on six semiconductors with 4f electrons in the core, HSE06's gap was narrower than the measured one, mostly an edge of absorption, by 0.35 eV on average and by up to 0.6."}, "notes": ["Real 4f levels can lie within the gap, and absorb light below it.", "Coordinates of k are in the reciprocal axes of the conventional cell.", "The remaining notes are on the crystal's structure and ground state.", "Tb is calculated as trivalent, with its 4f electrons held in the core, so their moment and levels are left out. Its PAW file is pslibrary's, regenerated with an added f projector that was set by agreement with VASP."], "values": {"band_gap_eV": 2.78, "gap_type": "indirect", "valence_top_at": "zone-boundary point k = (0.5, 0.5, 0)", "conduction_bottom_at": "zone-boundary point k = (1, 0, 0)", "least_direct_gap_eV": 3.42, "least_direct_gap_at": "zone-boundary point k = (1, 0, −0.5)"}, "structure": {"cell": {"a": 16.838, "b": 4.01, "c": 11.191, "beta": 119.42}, "sites": [["La", "4i", 0.1331, 0, 0.2875], ["Tb", "4i", 0.4171, 0, 0.043], ["N", "4i", 0.43, 0, 0.8513], ["Br", "4i", 0.0589, 0, 0.7525], ["Br", "4i", 0.2232, 0, 0.1104], ["Br", "4i", 0.3432, 0, 0.4829]], "relaxed_in": "r²SCAN+rVV10", "starting_structure": "a calculated one from the Open Quantum Materials Database"}, "ground_state": {"method": "r²SCAN+rVV10", "program": "our DFT code", "energy_above_hull_meV_per_atom": 32, "band_gap_eV": 2.1, "magnetic_order_without_4f_moments": "none"}, "run_times": {"this_property": ["Our DFT code, HSE06 single point with band energies (12 atoms, 36 k-points, bands at 3 k-points): 1.7 min on 16 vCPUs (AMD EPYC)."]}}